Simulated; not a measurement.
{"material": "amorphous SiO₂/largely crystalline HfO₂ with an oxide layer of 75% V and 25% Ca", "family": "dipole layers between amorphous silica and largely crystalline hafnia", "design": {"dopant": "Ca", "codopant": "V", "share": 75}, "added_cations_1e14_per_cm2": {"Ca": 1.81, "V": 5.44}, "method": "Learned potentials made this structure. NEP89 quenched the two films, and PET-MAD relaxed them, and then, with every mass set to 25 u, melted the middle of the stack at 5000 K, held it at 3200 K for 4.5 ps, cooled it to 1400 K in 9 ps and then to 100 K, and relaxed it. r²SCAN at 500 eV (PAW, Γ point, dipole correction) then relaxed it for up to 12 steps, towards 0.12 eV/Å. Atoms tagged 0 stayed where the potentials put them, and those tagged 2 moved as one body. The undoped stacks' and crystalline oxides' values were calculated beforehand in the DFT code, with the same PAW files. A threshold shift is the vacuum step of a blank, which is the same stack with a layer of HfO₂, less this stack's.", "check_against_measurements": "This method missed its check: for six elements, differences between mean shifts were 0.32 V off, where 0.25 was allowed and predicting no change gives 0.44. That supports a large change's direction, and not its size. The other quantities are unchecked. No measured shift was compared for Ca. No measured shift was compared for V.", "limits": "There is no silicon channel, gate metal or fixed charge, and the layer was put at the interface by hand. The potentials have no explicit long-range electrostatics. PET-MAD's energies favour large dipoles more than r²SCAN's do, so it probably exaggerates differences between layers. The slab's free faces can set its gap. The melt's height is fixed by an assumed volume for each oxide, which the added thickness mostly repeats.", "note": "This is one small glass. Its step scatters from glass to glass by 0.6 to 1.2 V, depending on the layer, so only the mean of many is a prediction. A state's shares are as the DFT code divides it among the atoms, and another division would give other shares.", "zero_of_the_shifts": "The blank only adds HfO₂ to HfO₂, which should shift nothing, yet its vacuum step lies 0.26 ± 0.05 V from that of the stack with no layer, for an unknown cause. So the zero of these shifts is unsure by about that much, and those from the blank were mostly more negative than the measured ones.", "threshold_shift_of_all_cells_V": {"mean": -0.392, "standard_error": 0.072, "cells": 125, "mean_from_the_stack_with_no_layer": -0.116}, "r2SCAN": {"vacuum_step_hafnia_less_silica_eV": -1.069, "slab_gap_eV": 0.234, "highest_filled_state_shares": {"Si": 0.06, "O": 0.94, "Hf": 0.0, "V": 0.01, "Ca": 0.0}, "lowest_empty_state_shares": {"Si": 0.01, "O": 0.28, "Hf": 0.0, "V": 0.71, "Ca": 0.0}, "threshold_shift_V": -0.953, "largest_force_left_eV_per_angstrom": 0.116, "dopants": {"Ca": {"effective_coordination_number": 5.69, "oxygen_bond_angstrom": 2.418, "share_of_its_oxygens_on_Si": 0.36, "share_of_its_oxygens_on_Hf": 0.64}, "V": {"effective_coordination_number": 3.72, "oxygen_bond_angstrom": 1.723, "share_of_its_oxygens_on_Si": 0.43, "share_of_its_oxygens_on_Hf": 0.3}}, "Si_O_Si_bridges": 41, "oxygens_on_one_Si": 14, "O_O_bonds": 0}, "structure_from_the_learned_potentials": {"cell_angstrom": [10.5, 10.5, 30.0], "elements": "Si O Si O Si O Si Si O O O Si O Si O O O Si O O O O Si O Si O O O O Si O O O O O O Si Si Si Si Si O O O O O Si O O O O O O O O O Si O O O Si Si O O O Si O Si O O Si Si O O Hf Hf O O Hf O Hf O O O O Hf Hf O Hf O Hf O O Hf O O O O O Hf O Hf O O O O Hf O O O O Hf O O Hf O O Hf Hf O O Hf O Hf Hf O Hf O O O Hf O O O Hf O O O O O O Hf Hf O O O O O V O O O O V V V O V O O O O O O O Ca O V Ca", "tags": "0101000011111101111111011001100100101110100001111000001000010100110100101212211221211221122211122111212111112212111122111222121212212212221212221111111111111111111111111", "positions_angstrom": [[3.743, 9.258, 7.503], [5.368, 3.809, 11.067], [0.996, 9.025, 6.661], [1.884, 0.322, 9.934], [5.669, 6.847, 7.669], [3.729, 0.395, 7.716], [1.188, 6.043, 6.342], [9.689, 3.949, 6.11], [9.935, 9.104, 12.493], [6.278, 1.42, 10.996], [7.952, 4.574, 11.533], [8.734, 1.192, 9.529], [1.252, 8.414, 10.718], [1.212, 3.485, 13.021], [6.398, 7.084, 9.094], [5.08, 8.935, 11.436], [0.764, 6.227, 14.935], [6.429, 4.559, 12.107], [10.421, 4.549, 10.244], [8.955, 10.441, 10.52], [5.991, 6.194, 12.008], [1.712, 3.112, 14.466], [3.985, 4.706, 6.463], [6.622, 8.79, 16.35], [2.304, 1.022, 11.351], [5.349, 4.508, 5.538], [6.988, 3.467, 7.371], [8.92, 2.446, 10.5], [7.269, 9.675, 12.452], [10.188, 5.199, 8.776], [9.614, 4.097, 7.738], [9.886, 1.665, 17.139], [8.946, 6.193, 9.061], [3.477, 3.138, 6.702], [1.643, 5.069, 12.662], [4.702, 2.614, 8.783], [3.853, 5.752, 15.677], [1.049, 8.954, 12.226], [5.06, 2.375, 10.385], [4.295, 1.884, 7.399], [9.361, 3.79, 11.253], [2.595, 9.152, 6.354], [4.532, 5.652, 7.714], [8.241, 4.316, 5.405], [0.747, 9.041, 8.272], [1.76, 2.456, 11.802], [1.818, 6.296, 13.68], [8.384, 8.791, 8.448], [1.621, 7.798, 13.146], [8.18, 1.117, 6.367], [0.695, 7.567, 5.995], [9.844, 1.242, 8.376], [0.072, 10.287, 6.173], [0.232, 5.026, 5.524], [10.1, 3.51, 12.66], [2.716, 5.594, 5.938], [6.854, 4.629, 6.22], [5.634, 1.477, 6.586], [7.288, 1.22, 8.778], [5.708, 8.123, 13.856], [9.772, 1.103, 6.725], [8.63, 9.316, 11.568], [5.046, 8.304, 7.166], [3.22, 8.6, 8.896], [7.956, 7.904, 10.986], [7.997, 7.507, 9.207], [6.85, 6.189, 6.73], [1.799, 9.241, 9.456], [0.929, 5.877, 7.953], [10.278, 2.436, 5.926], [3.528, 0.122, 17.259], [7.044, 1.832, 7.282], [6.53, 9.899, 19.005], [3.055, 3.033, 22.582], [5.555, 1.18, 19.113], [1.806, 6.525, 24.168], [5.909, 4.78, 24.592], [1.585, 4.738, 20.715], [2.728, 9.952, 20.474], [0.66, 4.776, 24.595], [1.807, 3.028, 24.168], [1.353, 9.759, 18.971], [8.304, 3.027, 22.583], [6.97, 1.196, 20.758], [7.344, 1.481, 17.711], [9.718, 8.275, 23.064], [7.056, 3.028, 24.169], [2.578, 5.542, 16.663], [2.724, 3.057, 20.348], [0.662, 8.276, 24.589], [4.469, 8.28, 23.064], [5.584, 10.029, 22.779], [4.164, 4.785, 20.943], [5.378, 4.857, 19.12], [3.74, 3.587, 18.725], [0.662, 1.278, 24.591], [8.303, 6.531, 22.582], [9.481, 1.349, 20.641], [1.648, 8.131, 20.734], [5.43, 8.245, 19.395], [3.103, 4.781, 24.541], [7.952, 6.555, 20.544], [0.332, 6.524, 22.779], [4.199, 1.229, 20.704], [4.182, 8.371, 20.958], [1.307, 6.389, 18.818], [8.085, 10.03, 20.432], [6.882, 8.279, 20.848], [0.334, 3.028, 22.778], [3.053, 10.027, 22.581], [9.442, 8.273, 20.952], [9.719, 4.776, 23.065], [1.065, 3.018, 18.892], [6.843, 4.887, 20.666], [0.334, 1.0, 18.92], [9.386, 9.855, 18.894], [8.354, 1.281, 24.54], [1.805, 10.026, 24.166], [0.137, 8.174, 19.26], [1.707, 1.213, 20.512], [4.12, 6.603, 19.022], [9.719, 1.278, 23.065], [5.911, 1.278, 24.594], [7.055, 6.529, 24.167], [7.878, 3.027, 20.522], [3.104, 8.278, 24.539], [2.746, 6.416, 20.466], [3.103, 1.28, 24.534], [9.25, 6.524, 19.027], [8.35, 4.779, 24.537], [4.469, 4.779, 23.065], [9.388, 4.721, 20.954], [8.354, 8.278, 24.541], [8.303, 10.029, 22.583], [0.055, 4.74, 19.284], [5.583, 3.028, 22.78], [3.054, 6.528, 22.582], [5.912, 8.281, 24.591], [7.343, 5.863, 15.105], [0.33, 10.027, 22.779], [6.627, 6.713, 18.864], [4.471, 1.278, 23.063], [7.057, 10.028, 24.17], [5.582, 6.53, 22.777], [0.079, 7.726, 17.058], [6.491, 4.691, 17.218], [3.946, 1.309, 11.118], [7.953, 3.229, 15.655], [0.861, 6.254, 16.689], [3.934, 9.799, 18.7], [3.942, 9.563, 16.04], [8.823, 3.513, 18.726], [4.655, 4.379, 15.58], [8.465, 2.546, 17.215], [5.262, 8.478, 15.556], [6.625, 4.435, 15.466], [6.3, 4.017, 13.598], [5.66, 0.124, 12.038], [3.334, 6.316, 14.257], [4.814, 6.951, 16.274], [4.624, 1.31, 17.288], [5.106, 0.517, 13.454], [10.299, 5.042, 17.102], [1.885, 10.353, 12.434], [2.106, 0.85, 17.242], [2.69, 2.983, 16.546], [6.196, 3.024, 19.343], [6.219, 7.892, 12.191], [8.03, 6.738, 17.078]]}, "structure_after_r2SCAN": {"cell_angstrom": [10.5, 10.5, 30.0], "elements": "Si O Si O Si O Si Si O O O Si O Si O O O Si O O O O Si O Si O O O O Si O O O O O O Si Si Si Si Si O O O O O Si O O O O O O O O O Si O O O Si Si O O O Si O Si O O Si Si O O Hf Hf O O Hf O Hf O O O O Hf Hf O Hf O Hf O O Hf O O O O O Hf O Hf O O O O Hf O O O O Hf O O Hf O O Hf Hf O O Hf O Hf Hf O Hf O O O Hf O O O Hf O O O O O O Hf Hf O O O O O V O O O O V V V O V O O O O O O O Ca O V Ca", "tags": "0101000011111101111111011001100100101110100001111000001000010100110100101212211221211221122211122111212111112212111122111222121212212212221212221111111111111111111111111", "positions_angstrom": [[3.743, 9.258, 7.503], [5.376, 3.785, 10.956], [0.996, 9.025, 6.661], [1.869, 0.279, 9.915], [5.669, 6.847, 7.669], [3.729, 0.395, 7.716], [1.188, 6.043, 6.342], [9.689, 3.949, 6.11], [10.008, 9.025, 12.481], [6.264, 1.383, 10.99], [7.972, 4.588, 11.426], [8.738, 1.174, 9.527], [1.273, 8.349, 10.697], [1.227, 3.429, 12.937], [6.398, 7.084, 9.094], [5.174, 8.889, 11.452], [0.912, 6.029, 14.798], [6.455, 4.476, 11.983], [10.433, 4.526, 10.222], [8.996, 10.413, 10.508], [5.992, 6.126, 11.856], [1.75, 3.019, 14.355], [3.985, 4.706, 6.463], [6.678, 8.427, 16.362], [2.306, 0.961, 11.324], [5.349, 4.508, 5.538], [6.988, 3.467, 7.371], [8.916, 2.409, 10.52], [7.369, 9.703, 12.475], [10.188, 5.199, 8.776], [9.614, 4.097, 7.738], [10.047, 1.267, 16.875], [8.946, 6.193, 9.061], [3.477, 3.138, 6.702], [1.727, 4.97, 12.508], [4.702, 2.614, 8.783], [3.956, 5.386, 15.481], [1.129, 8.864, 12.22], [5.027, 2.331, 10.371], [4.295, 1.884, 7.399], [9.375, 3.773, 11.226], [2.595, 9.152, 6.354], [4.532, 5.652, 7.714], [8.241, 4.316, 5.405], [0.747, 9.041, 8.272], [1.691, 2.372, 11.719], [1.952, 6.161, 13.56], [8.375, 8.807, 8.482], [1.758, 7.697, 13.092], [8.18, 1.117, 6.367], [0.695, 7.567, 5.995], [9.844, 1.242, 8.376], [0.072, 10.287, 6.173], [0.232, 5.026, 5.524], [10.101, 3.52, 12.64], [2.716, 5.594, 5.938], [6.854, 4.629, 6.22], [5.634, 1.477, 6.586], [7.288, 1.22, 8.778], [6.044, 7.897, 13.768], [9.772, 1.103, 6.725], [8.705, 9.304, 11.579], [5.046, 8.304, 7.166], [3.22, 8.6, 8.896], [7.98, 7.89, 10.993], [7.999, 7.497, 9.191], [6.85, 6.189, 6.73], [1.796, 9.208, 9.452], [0.929, 5.877, 7.953], [10.278, 2.436, 5.926], [3.653, -0.271, 17.06], [7.044, 1.832, 7.282], [6.627, 9.515, 18.83], [3.174, 2.618, 22.356], [5.679, 0.809, 18.911], [1.925, 6.11, 23.943], [6.028, 4.364, 24.366], [1.703, 4.349, 20.469], [2.836, 9.548, 20.255], [0.779, 4.36, 24.369], [1.926, 2.612, 23.943], [1.456, 9.371, 18.754], [8.423, 2.611, 22.357], [7.085, 0.812, 20.544], [7.517, 1.035, 17.483], [9.837, 7.86, 22.838], [7.175, 2.612, 23.943], [2.693, 5.198, 16.461], [2.843, 2.65, 20.129], [0.781, 7.86, 24.363], [4.588, 7.864, 22.838], [5.702, 9.614, 22.553], [4.278, 4.365, 20.71], [5.503, 4.449, 18.941], [3.886, 3.146, 18.508], [0.781, 0.862, 24.366], [8.422, 6.115, 22.356], [9.601, 0.959, 20.406], [1.753, 7.722, 20.505], [5.56, 7.84, 19.187], [3.222, 4.365, 24.315], [8.066, 6.147, 20.338], [0.451, 6.108, 22.553], [4.312, 0.825, 20.475], [4.285, 7.955, 20.725], [1.439, 5.996, 18.558], [8.183, 9.63, 20.222], [6.985, 7.866, 20.642], [0.453, 2.612, 22.552], [3.172, 9.611, 22.355], [9.54, 7.87, 20.726], [9.838, 4.36, 22.84], [1.212, 2.619, 18.633], [6.96, 4.472, 20.467], [0.434, 0.605, 18.703], [9.487, 9.457, 18.682], [8.472, 0.866, 24.314], [1.924, 9.61, 23.94], [0.241, 7.791, 19.058], [1.82, 0.816, 20.279], [4.251, 6.191, 18.808], [9.838, 0.863, 22.839], [6.03, 0.862, 24.368], [7.174, 6.113, 23.942], [8.022, 2.624, 20.295], [3.223, 7.862, 24.313], [2.873, 6.025, 20.244], [3.222, 0.864, 24.308], [9.395, 6.094, 18.854], [8.469, 4.363, 24.311], [4.588, 4.363, 22.839], [9.514, 4.273, 20.718], [8.473, 7.863, 24.315], [8.422, 9.614, 22.357], [0.181, 4.323, 19.054], [5.702, 2.613, 22.554], [3.173, 6.113, 22.356], [6.031, 7.865, 24.366], [7.541, 5.49, 14.929], [0.449, 9.611, 22.553], [6.765, 6.306, 18.653], [4.59, 0.862, 22.837], [7.176, 9.612, 23.944], [5.702, 6.114, 22.552], [0.118, 7.369, 16.901], [6.612, 4.322, 17.004], [3.934, 1.281, 11.098], [8.009, 2.81, 15.414], [0.967, 5.922, 16.56], [4.026, 9.376, 18.472], [4.047, 9.131, 15.838], [8.964, 3.09, 18.465], [4.756, 4.02, 15.376], [8.604, 2.116, 16.962], [5.396, 8.088, 15.473], [6.756, 4.086, 15.283], [6.327, 3.819, 13.406], [5.795, 0.077, 12.047], [3.487, 6.1, 14.099], [4.989, 6.538, 16.1], [4.782, 0.875, 17.059], [5.192, 0.506, 13.426], [10.402, 4.678, 16.86], [1.96, 10.267, 12.406], [2.238, 0.45, 16.995], [2.759, 2.633, 16.391], [6.376, 2.633, 19.067], [6.31, 7.774, 12.095], [8.219, 6.294, 16.904]]}, "run_times": ["melt and quench of 2 cells with the learned potential PET-MAD, 64 runs (169 atoms): 3,159 to 12,857 s each on 4 vCPUs (AMD EPYC, Intel Xeon).", "r²SCAN relaxation, 128 runs (169 atoms): 112 to 1,063 s each on 16 vCPUs (AMD EPYC, Intel Xeon).", "HSE06 single point, 4 runs (169 atoms): 953 to 1,256 s each on 16 vCPUs (AMD EPYC, Intel Xeon)."]}